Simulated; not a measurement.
{"formula": "Rb3Lu(PO4)2", "space_group": "P-3m1", "property": "phonon spectrum", "method": {"name": "harmonic phonons by finite displacements in r²SCAN", "program": "Our DFT code for the forces and phonopy 4.13 for the interpolation, with our own scripts for the force constants and sums", "known_error": "In our tests of r²SCAN, 11 of 136 crystals with a measured structure had an imaginary mode, and in 7 crystals whose lowest mode was at 20i to 73i cm⁻¹, VASP's lay within 9 cm⁻¹ of it."}, "notes": ["The force constants are from frozen waves at 4 distinct wavevectors, on a superlattice that is at least 11 Å across.", "The LO–TO splitting is from Born charges and ε∞ found by perturbation theory in our DFT code with r²SCAN.", "The optical frequencies at Γ are without the shift of the longitudinal modes.", "The zone's boundary is listed only where a wave doubles the cell.", "The dispersion's lines are in the reciprocal axes of the conventional cell, and run from Γ up to the wave that doubles the primitive cell. A point with * is interpolated, which is least sure for the lowest branches, and can make a real mode imaginary. At ζ = 0 the longitudinal modes have their shift for that direction. A mode with * that lies below the lowest calculated one may be the interpolation's own error.", "A negative frequency is an imaginary one.", "The remaining notes are on the crystal's structure and ground state.", "The gap in r²SCAN is typically 20 to 30% too narrow, by our tests."], "caution": "Some of these results are doubtful; see the notes after them.", "structure": {"cell": {"a": 5.644, "c": 8.08}, "sites": [["Rb", "1a", 0, 0, 0], ["Rb", "2d", "1/3", "2/3", 0.2467], ["Lu", "1b", 0, 0, 0.5], ["P", "2d", "1/3", "2/3", 0.7221], ["O", "2d", "1/3", "2/3", 0.9097], ["O", "6i", 0.1841, 0.8159, 0.6563]], "relaxed_in": "r²SCAN", "starting_structure": "a calculated one from the Materials Project"}, "values": {"has_imaginary_modes": true, "most_imaginary_frequency_cm-1": -51, "most_imaginary_at": "A", "highest_frequency_cm-1": 1163, "optical_frequencies_at_gamma_cm-1": [-24, -24, 42, 42, 70, 84, 96, 109, 109, 122, 122, 134, 134, 163, 188, 188, 194, 194, 204, 214, 222, 385, 385, 411, 411, 530, 549, 576, 576, 578, 578, 972, 975, 975, 978, 978, 996, 1091, 1146], "highest_longitudinal_frequency_at_gamma_cm-1": 1163, "frequencies_at_zone_boundary_cm-1": {"A": [-51, -51, 32, 32, 44, 44, 63, 77, 84, 94, 110, 110, 122, 122, 145, 145, 163, 179, 179, 197, 197, 204, 233, 258, 386, 386, 410, 410, 545, 547, 576, 576, 577, 577, 975, 975, 977, 977, 983, 996, 1146, 1163], "M": [-34, 34, 48, 52, 57, 75, 76, 83, 98, 99, 103, 115, 135, 138, 146, 160, 171, 172, 198, 199, 208, 208, 233, 234, 381, 400, 404, 410, 533, 538, 574, 579, 590, 595, 972, 976, 977, 977, 989, 1094, 1109, 1120], "L": [15, 35, 35, 60, 63, 66, 73, 84, 89, 109, 116, 121, 125, 141, 142, 151, 176, 182, 192, 194, 208, 212, 228, 233, 383, 402, 406, 407, 532, 536, 575, 578, 591, 591, 971, 976, 977, 978, 990, 1087, 1104, 1131]}, "dispersion_cm-1": {"(ζ, 0, 0)": {"ζ = 0": [-24, -24, 0, 0, 0, 42, 53, 70, 84, 96, 109, 113, 122, 122, 134, 134, 163, 188, 188, 194, 204, 214, 222, 273, 385, 390, 411, 411, 530, 549, 576, 578, 578, 583, 972, 975, 978, 978, 996, 1083, 1091, 1146], "ζ = 1/4*": [20, 22, 42, 48, 58, 61, 68, 80, 87, 91, 98, 117, 124, 129, 133, 147, 169, 191, 194, 198, 202, 206, 218, 259, 383, 396, 408, 410, 529, 545, 573, 581, 585, 589, 973, 976, 977, 980, 988, 1092, 1096, 1135], "ζ = 1/2": [-34, 34, 48, 52, 57, 75, 76, 83, 98, 99, 103, 115, 135, 138, 146, 160, 171, 172, 198, 199, 208, 208, 233, 234, 381, 400, 404, 410, 533, 538, 574, 579, 590, 595, 972, 976, 977, 977, 989, 1094, 1109, 1120]}, "(ζ, ζ, 0)": {"ζ = 0": [-24, -24, 0, 0, 0, 42, 53, 70, 84, 96, 109, 113, 122, 122, 134, 134, 163, 188, 188, 194, 204, 214, 222, 273, 385, 390, 411, 411, 530, 549, 576, 578, 578, 583, 972, 975, 978, 978, 996, 1083, 1091, 1146], "ζ = 1/3*": [-53, 36, 36, 54, 75, 75, 84, 84, 101, 105, 115, 115, 138, 138, 142, 169, 179, 179, 194, 197, 197, 221, 227, 227, 384, 399, 399, 413, 535, 535, 569, 579, 596, 596, 970, 970, 982, 989, 989, 1103, 1103, 1109], "ζ = 1/2": [-34, 34, 48, 52, 57, 75, 76, 83, 98, 99, 103, 115, 135, 138, 146, 160, 171, 172, 198, 199, 208, 208, 233, 234, 381, 400, 404, 410, 533, 538, 574, 579, 590, 595, 972, 976, 977, 977, 989, 1094, 1109, 1120]}, "(0, 0, ζ)": {"ζ = 0": [-24, -24, 0, 0, 0, 42, 42, 77, 84, 109, 109, 118, 122, 122, 134, 134, 163, 188, 188, 194, 194, 204, 222, 266, 385, 385, 411, 411, 545, 549, 576, 576, 578, 578, 975, 975, 978, 978, 982, 996, 1146, 1163], "ζ = 1/4*": [-42, -42, 21, 21, 37, 46, 46, 77, 87, 107, 109, 109, 123, 123, 139, 139, 163, 183, 183, 196, 196, 204, 227, 263, 386, 386, 411, 411, 545, 548, 576, 576, 578, 578, 975, 975, 977, 977, 983, 996, 1146, 1163], "ζ = 1/2": [-51, -51, 32, 32, 44, 44, 63, 77, 84, 94, 110, 110, 122, 122, 145, 145, 163, 179, 179, 197, 197, 204, 233, 258, 386, 386, 410, 410, 545, 547, 576, 576, 577, 577, 975, 975, 977, 977, 983, 996, 1146, 1163]}}, "density_of_states": {"bin_width_cm-1": 100, "percent_of_modes": [20, 25, 10, 4, 5, 14, 0, 0, 0, 12, 2, 5], "percent_imaginary": 2.0}, "mean_frequency_cm-1": null, "zero_point_energy_meV_per_atom": null, "vibrational_entropy_J_per_K_mol_atoms": null, "isochoric_heat_capacity_J_per_K_mol_atoms": null}, "ground_state": {"method": "r²SCAN", "program": "our DFT code", "energy_above_hull_meV_per_atom": 0, "magnetic_order": "none"}, "notes_on_the_results": {"notes": ["There are imaginary modes at 3 of the 4 wavevectors that were calculated. The lowest calculated mode is 51i cm⁻¹ at A. It has 77% of its kinetic energy on O and 21% on Rb. O moves furthest. So the crystal would distort at 0 K, unless zero-point motion prevents it. Heat can make such a structure stable, which harmonic phonons can't show.", "The sums over the modes don't count as values, since they need every mode to be real. With every imaginary mode, which is 2.0% of all, taken as a real one of the same size, the sums over the zone give a mean frequency of 386 cm⁻¹, a zero-point energy of 71.9 meV per atom, and at 298 K an entropy of 26.6 and a heat capacity of 18.3 J/(K·mol of atoms). The lowest gap in the spectrum runs from 273 to 381 cm⁻¹."]}, "run_times": {"this_property": ["Our DFT code, r²SCAN single point, 15 runs (14 atoms, 4×4×4 k-mesh): 12 to 27 s each on 4 vCPUs (AMD EPYC), summing to 5.1 min.", "Our DFT code, r²SCAN single point, 34 runs (28 atoms, 32 k-points): 15 to 26 s each on 16 vCPUs, summing to 10 min.", "Our DFT code, r²SCAN DFPT permittivity and Born charges with their ground state (14 atoms, 48 k-points, further k-points of its own for the field's response): 13 s on 16 vCPUs (AMD EPYC).", "phonopy, phonon spectrum and thermal properties from given force constants (14 atoms): 4 s on 4 vCPUs (AMD EPYC).", "phonopy, phonon density of states from given force constants (14 atoms): 3 s on 4 vCPUs (AMD EPYC).", "phonopy, phonon dispersion from given force constants (14 atoms): 1 s on 4 vCPUs (AMD EPYC).", "Together these used 3.1 vCPU-hours."]}}